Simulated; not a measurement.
{"material": "amorphous Si₁₈Se₃₉S₂₈Te₁₅", "nominal_atomic_percent": {"S": 28.0, "Se": 39.0, "Si": 18.0, "Te": 15.0}, "how_its_cells_were_made": "A learned potential (a NEP) cooled 6 melts of about 100 atoms (starting temperature 1200 K) at 0.7 K/ps, under 0.3 GPa, and another, PET-MAD, annealed them. VASP, in r²SCAN+rVV10 without spin, then relaxed each glass's atoms and volume at 0 K. The melts were cooled under a load, which was chosen to bring six trial glasses near their measured densities. So fast a quench leaves more disorder than a real glass has, and the composition may really crystallise or unmix.", "cell": "Number 2 of 6. One cell's values scatter about the glass's.", "atoms_in_the_cell": {"S": 28, "Se": 39, "Si": 18, "Te": 15}, "structure": {"method": "A learned potential's quench, last relaxed in r²SCAN+rVV10 by our DFT code.", "cubic_cell_side_angstrom": 14.461, "positions_angstrom": {"S": [[8.41, 3.22, 6.31], [12.69, 4.33, 10.8], [13.62, 11.45, 9.28], [4.66, 5.2, 12.65], [12.93, 5.41, 3.54], [9.41, 4.53, 9.37], [7.49, 6.12, 11.34], [2.05, 2.45, 13.75], [1.04, 11.48, 1.59], [10.85, 3.04, 1.81], [0.98, 6.08, 12.54], [6.34, 6.01, 7.05], [10.69, 6.5, 1.28], [14.27, 8.19, 0.29], [7.26, 8.95, 5.0], [6.75, 9.17, 8.52], [6.25, 11.85, 6.71], [2.76, 11.31, 4.74], [5.28, 3.86, 9.45], [7.71, 5.08, 0.39], [3.84, 13.63, 2.42], [5.54, 8.72, 11.9], [6.37, 0.64, 8.66], [7.08, 2.58, 11.79], [13.22, 1.35, 13.06], [13.38, 4.59, 0.13], [0.54, 13.84, 3.77], [4.21, 0.75, 11.07]], "Se": [[10.12, 0.02, 6.91], [6.8, 7.13, 0.42], [4.96, 2.99, 5.29], [12.25, 9.7, 9.02], [10.19, 10.32, 1.27], [14.23, 0.28, 7.84], [12.4, 13.43, 1.25], [0.03, 3.82, 3.53], [4.38, 11.42, 14.13], [2.04, 4.76, 2.67], [12.8, 12.69, 10.9], [3.23, 13.14, 8.12], [10.94, 14.15, 3.02], [0.85, 1.96, 10.47], [3.38, 7.85, 0.29], [0.78, 4.03, 7.1], [7.3, 5.63, 3.84], [6.22, 0.99, 4.79], [9.79, 6.81, 6.45], [7.75, 1.79, 3.19], [1.68, 13.47, 12.75], [12.89, 11.05, 4.22], [8.17, 13.34, 12.65], [11.37, 1.38, 10.01], [8.04, 11.03, 13.28], [11.92, 7.15, 12.25], [9.65, 5.6, 13.97], [1.22, 1.55, 1.17], [11.72, 9.42, 13.03], [0.48, 8.34, 7.24], [9.73, 10.64, 6.77], [7.02, 12.33, 2.23], [9.06, 0.24, 14.3], [8.94, 11.37, 3.06], [4.04, 7.77, 4.02], [5.9, 12.01, 10.47], [2.05, 9.49, 11.91], [3.24, 10.75, 8.44], [11.84, 3.9, 7.14]], "Si": [[5.51, 10.92, 8.49], [13.87, 12.39, 2.64], [13.65, 6.46, 13.65], [5.77, 1.94, 10.22], [13.14, 2.25, 11.14], [6.04, 6.84, 12.75], [7.65, 6.97, 5.64], [4.88, 13.83, 9.58], [9.69, 4.66, 7.24], [3.96, 9.4, 13.17], [7.52, 10.15, 6.76], [2.15, 12.55, 3.1], [11.31, 3.56, 9.34], [11.94, 4.83, 1.71], [0.86, 1.13, 12.6], [6.16, 4.46, 11.31], [6.73, 4.39, 5.68], [1.51, 7.92, 13.46]], "Te": [[2.81, 5.78, 4.95], [12.5, 14.14, 6.01], [14.02, 12.08, 13.02], [9.79, 12.52, 8.48], [7.01, 1.49, 0.77], [1.77, 5.22, 9.16], [2.78, 7.44, 7.86], [1.85, 9.13, 4.28], [3.23, 1.55, 2.67], [11.72, 1.93, 3.93], [5.32, 10.42, 1.84], [11.75, 9.17, 2.87], [1.55, 1.64, 6.68], [9.66, 10.02, 11.62], [13.73, 7.68, 9.47]]}}, "density": {"method": "The volume that VASP's r²SCAN+rVV10 gave after the learned potential's quench.", "known_error": "It was about 4% under the measured density in 32 chalcogenide glasses and films.", "g_per_cm3": 3.51}, "thermal_conductivity": {"method": "Calculated by the harmonic theory of Allen and Feldman, in r²SCAN+rVV10 without spin, by our plane-wave PAW DFT code. That relaxed the cell's atoms again at its volume, to 0.003 eV/Å, and found its force constants by perturbation theory, at 300 eV and Γ. They were interpolated to 4×4×4 wavevectors, with the long-ranged forces of the Born charges. A mode's diffusivity sums its couplings to the others by the heat flux, and we gave that sum's delta function a Gaussian's standard deviation of 0.5 meV, which is four spacings of the lower half of the modes. The modes have Bose–Einstein statistics, and the structure is frozen at every temperature. Anharmonicity, the long free paths of sound waves, any electrons' heat and a film's interfaces are left out.", "known_error": "It usually reads low, and it failed its check on changes. For about 35 chalcogenide glasses and films at room temperature, it gave a median of about 0.75 of the measured value, and 0.6 to 1.15 for eight in ten. Most bulk selenides read about 0.7, as did Ge₂Sb₂Te₅, the best-measured film, while one laboratory's films and two Te-rich glasses mostly read high. It followed the changes among bulk Ge–Ga–Se glasses, but among like tellurides it did worse than assuming none. Other temperatures are unchecked, and many such glasses soften or crystallise below 600 K.", "at_300_k_w_per_m_k": 0.141, "along_x_y_and_z_at_300_k_w_per_m_k": [0.133, 0.171, 0.119], "by_temperature_w_per_m_k": {"100 K": 0.124, "150 K": 0.132, "200 K": 0.136, "250 K": 0.139, "300 K": 0.141, "400 K": 0.143, "500 K": 0.144, "600 K": 0.145}}, "dielectric_response": {"method": "Perturbation theory in r²SCAN+rVV10 by our DFT code, on one shifted k-point, with the ions' part from the harmonic modes at Γ. One soft mode can dominate that part in a cell.", "known_error": "These weren't checked against measurements, and defect levels in a quenched cell's gap can inflate them. In 99 chalcogenide cells the electronic constant was a median 6% above that of a method in VASP, and the static one 9%.", "electronic_dielectric_constant": 6.12, "static_dielectric_constant": 8.25, "mean_born_charges_e": {"S": -1.31, "Se": -0.44, "Si": 2.5, "Te": 0.58}}, "run_times": ["r²SCAN+rVV10 relaxation, perturbation theory with a field and Allen–Feldman sums in our DFT code (100 atoms): 791 s on 16 vCPUs (AMD EPYC)."]}